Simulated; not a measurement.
{"formula": "MnAuZn3", "space_group": "Cmcm", "property": "electric field gradients and quadrupole couplings", "method": {"name": "r²SCAN", "program": "dft", "known_error": "These runs use the DFT code's usual PAW data, as the ground state did."}, "notes": ["The gradients are for atoms at rest. Vzz is the tensor's principal value of largest size. A coupling is the size of eQVzz/h, for the isotope's tabulated quadrupole moment Q (Stone, IAEA, INDC(NDS)-0833, 2021). A site's number counts its element's sites in the structure's order.", "Spin–orbit coupling is left out, which can move the gradients at and beside Au. In our tests it moved some heavy elements' by next to nothing, and Bi's in Bi₂Se₃ by over half.", "The gradients are those of the magnetic state, whose order, uneven filling of the orbitals or slight distortion can give a site a gradient or an asymmetry that the structure's symmetry forbids. Where it makes a site's atoms differ, the largest is given. An NQR line leaves out the hyperfine field of that order, which would split it.", "The remaining notes are on the crystal's structure and ground state.", "r²SCAN can give a metal moments that are too large, or that the real one lacks, and can choose the wrong order."], "caution": "Some of these results are doubtful; see the notes after them.", "structure": {"cell": {"a": 3.922, "b": 19.417, "c": 3.903}, "sites": [["Mn", "4c", 0, 0.1466, 0.25], ["Au", "4c", 0, 0.3479, 0.25], ["Zn", "4c", 0, 0.5495, 0.25], ["Zn", "4c", 0, 0.7498, 0.25], ["Zn", "4c", 0, 0.9544, 0.25]], "relaxed_in": "r²SCAN", "starting_structure": "a calculated one from the Alexandria database"}, "values": {"sites": {"Mn": {"Vzz_1e21_V_per_m2": 3.42, "asymmetry": 0.1, "isotope": "55Mn", "quadrupole_coupling_size_MHz": 27.3, "highest_NQR_line_MHz": 8.16}, "Au": {"Vzz_1e21_V_per_m2": 7.66, "asymmetry": 0.09, "Vzz_axis": "at 57° to its shortest bond (to Zn)", "isotope": "197Au", "quadrupole_coupling_size_MHz": 101, "highest_NQR_line_MHz": 50.8}, "Zn1": {"Vzz_1e21_V_per_m2": 1.03, "asymmetry": 0.48, "isotope": "67Zn", "quadrupole_coupling_size_MHz": 3.05, "highest_NQR_line_MHz": 0.878}, "Zn2": {"Vzz_1e21_V_per_m2": -2.35, "asymmetry": 0.13, "isotope": "67Zn", "quadrupole_coupling_size_MHz": 6.95, "highest_NQR_line_MHz": 2.08}, "Zn3": {"Vzz_1e21_V_per_m2": 1.59, "asymmetry": 0.46, "isotope": "67Zn", "quadrupole_coupling_size_MHz": 4.69, "highest_NQR_line_MHz": 1.35}}}, "ground_state": {"method": "r²SCAN", "program": "dft", "energy_above_hull_meV_per_atom": 40, "magnetic_order": "antiferromagnetic"}, "notes_on_the_results": {"notes": ["At Au, a coarser mesh of k-points changes the gradient by 6%.", "By Löwdin's projections in the DFT code, Au's d orbitals hold 9.71 electrons, and dxy + dx²−y² − (dxz + dyz)/2 − dz² is −0.02, with z along the axis of Vzz. These counts move charge from anions to cations, so they compare only between sites with like neighbours, and to about 0.03 electron. A positive imbalance makes Vzz more positive, but uneven p orbitals, which aren't counted, often outweigh it.", "The gradient at Au is less sure than the known error says. Those of linear gold(I) were 11 to 38% too small, and those of square-planar gold(III) up to 1.9 mm/s off, most of all where the measured one is near zero.", "At Mn, Zn1, Zn2 and Zn3, a coarser mesh of k-points may change the gradient by up to a quarter, or by 0.04 × 10²¹ V/m² where it is small.", "The remaining notes are on the crystal's structure and ground state.", "In its magnetic order, a distortion strains the crystal by up to 0.5%, which is averaged out in the structure that is given."]}, "run_times": {"this_property": ["r²SCAN single point with electric field gradients (20 atoms, 660 k-points, spin-polarised): 5.0 min on 16 vCPUs (Intel Xeon).", "r²SCAN single point with electric field gradients on a coarser k-mesh as a check, 3 runs (20 atoms, 320 k-points, spin-polarised): 66 s to 2.6 min each on 16 vCPUs (Intel Xeon), summing to 6.2 min.", "r²SCAN search for the lowest filling of the orbitals with electric field gradients on a coarser k-mesh as a check (20 atoms, 320 k-points, spin-polarised): 3.6 min on 16 vCPUs (Intel Xeon).", "r²SCAN single point (20 atoms, 288 k-points, spin-polarised): 75 s on 16 vCPUs (AMD EPYC).", "Together these used 4.2 vCPU-hours."]}}